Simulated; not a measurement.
{"formula": "Hg6TiP4Cl7", "space_group": "Pa-3", "property": "Bader charges", "method": {"name": "r²SCAN, with Bader's analysis of the density", "program": "our DFT code", "known_error": "In our tests on over 100 crystals, our DFT code's and VASP's mean charges of an element differed by 0.01 e in the median, and by about 0.3 e at most, in perchlorates, where our DFT code's match a calculation with all the electrons."}, "notes": ["Sites are numbered by element in the order of the structure's list, and are given only where an element's atoms differ by 0.05 e or more.", "A Bader charge is not an oxidation state: in a salt it's usually smaller, and in an alloy it also counts how the atoms share the space.", "Our own script averages the atoms' charges, and gives any maximum of the density on a bond between two like atoms of a non-metal or metalloid to those atoms.", "The values leave out spin–orbit coupling.", "The remaining notes are on the crystal's structure and ground state.", "r²SCAN can choose the wrong magnetic order, or give one to a crystal that really has none."], "caution": "The crystal's structure or ground state is in some doubt; see the notes after the results.", "structure": {"cell": {"a": 11.863}, "sites": [["Hg", "24d", 0.0394, 0.1946, 0.6992], ["Ti", "4a", 0, 0, 0], ["P", "8c", 0.2304, 0.2304, 0.2304], ["P", "8c", 0.3383, 0.3383, 0.3383], ["Cl", "4b", 0.5, 0.5, 0.5], ["Cl", "24d", 0.0395, 0.544, 0.3047]], "relaxed_in": "r²SCAN", "starting_structure": "a calculated one from the Materials Project"}, "values": {"mean_charges_e": {"Hg": 0.49, "Ti": 1.88, "P": -0.05, "Cl": -0.66}, "charges_of_unlike_sites_e": {"P1": -0.08, "P2": -0.02}, "mean_basin_volumes_Å3": {"Hg": 24.1, "Ti": 9.4, "P": 19.5, "Cl": 26.5}}, "ground_state": {"method": "r²SCAN", "program": "our DFT code", "energy_above_hull_meV_per_atom": 0, "magnetic_order": "antiferromagnetic"}, "notes_on_the_results": {"notes": ["The remaining notes are on the crystal's structure and ground state.", "The spins lie 8.4 Å or more apart and hardly couple, so they would be paramagnetic at all but the lowest temperatures.", "In its magnetic order, a distortion shifts atoms by up to 0.01 Å, which is averaged out in the structure that is given.", "Without a U, the gap in r²SCAN of a compound with moments on an open d shell can be several times too narrow."]}, "run_times": {"this_property": ["Our DFT code, r²SCAN single point with Bader charges, with its SCF unconverged (72 atoms, 32 k-points, spin-polarised): 53 min on 16 vCPUs (Intel Xeon).", "Our DFT code, r²SCAN single point with Bader charges (72 atoms, 32 k-points, spin-polarised): 51 min on 32 vCPUs (Intel Xeon).", "Together these used 41 vCPU-hours."]}}